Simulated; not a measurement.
{"formula": "Pb8O5(PO4)2", "space_group": "C2/m", "property": "refractive index and optical absorption", "method": {"name": "r²SCAN+rVV10 by independent particles, moved to HSE06's gap, without excitons, local fields, phonons or spin–orbit coupling", "program": "dft", "known_error": "In our tests on 54 crystals with direct gaps over 1.2 eV, it missed the refractive index measured below the gap by 3% on average, while Abbe numbers were about a quarter too high, and absorption near the edge was often only half the measured."}, "notes": ["Local fields would lower the index and the absorption most for light polarised perpendicular to its layers. In our tests on four layered semiconductors, that index less the one within the layers was 0.2 to 0.6 too high, so a large birefringence may be half the real one, and a small one many times too small or of the wrong sign. If p, d or f levels of Pb form a band edge, spin–orbit coupling mixes them, which can brighten a weak or forbidden transition, though not one that parity forbids, and can shrink the spread between polarisations.", "The onsets share the error of HSE06's gap. In our tests on 150 semiconductors to which it gave 1 to 4 eV, HSE06 missed the measured gap by 0.3 eV on average, and was up to about 1 eV too narrow in ionic ones.", "The remaining notes are on the crystal's structure and ground state.", "The gap in r²SCAN+rVV10 is typically 20 to 30% too narrow, by our tests.", "With spin–orbit coupling a gap in r²SCAN+rVV10 is usually too narrow, so it needn't be nearer the real one than the gap without."], "caution": "Some of these results are doubtful; see the notes after them.", "values": {"refractive_index_at_long_wavelengths": 2.22, "electronic_permittivity": 4.94, "refractive_index_at_589_nm": 2.32, "refractive_index_at_589_nm_by_polarisation": {"at 49° from a": 2.31, "along b": 2.31, "at 40° from c": 2.35}, "birefringence_at_long_wavelengths": 0.035, "birefringence_at_589_nm": 0.044, "abbe_number": 16, "onset_of_direct_absorption_at_1_per_μm_eV": 3.41, "onset_above_band_gap_eV": 0.39, "onset_of_direct_absorption_at_10_per_μm_eV": 4.1, "direct_absorption_at_589_nm_per_μm": 0, "efficiency_of_an_ideal_solar_cell_0.5_μm_thick_by_direct_absorption_percent": 1.5}, "structure": {"cell": {"a": 10.632, "b": 10.152, "c": 14.323, "beta": 98.63}, "sites": [["Pb", "4i", 0.0681, 0, 0.2089], ["Pb", "4i", 0.1582, 0, 0.6151], ["Pb", "4i", 0.2441, 0, 0.9889], ["Pb", "4i", 0.4295, 0, 0.8001], ["Pb", "8j", 0.0925, 0.2546, 0.4095], ["Pb", "8j", 0.1899, 0.2414, 0.7969], ["P", "4g", 0, 0.2452, 0], ["P", "4i", 0.3436, 0, 0.4028], ["O", "4i", 0.2004, 0, 0.3614], ["O", "4i", 0.2281, 0, 0.8359], ["O", "4i", 0.3564, 0, 0.5113], ["O", "8j", 0.0289, 0.1425, 0.7094], ["O", "8j", 0.0728, 0.157, 0.9375], ["O", "8j", 0.0961, 0.3314, 0.0646], ["O", "8j", 0.0957, 0.3749, 0.634], ["O", "8j", 0.1919, 0.3564, 0.3069]], "relaxed_in": "r²SCAN+rVV10", "starting_structure": "a measured one from the Crystallography Open Database"}, "ground_state": {"method": "r²SCAN+rVV10", "program": "dft", "energy_above_hull_meV_per_atom": 0, "magnetic_order": "none"}, "notes_on_the_results": {"notes": ["Every transition is moved up by 0.60 eV, which makes the least direct gap 3.26 eV, as in HSE06. The band gap in HSE06 is 3.01 eV, and without phonons nothing is absorbed between the two.", "The transition across r²SCAN+rVV10's least direct gap, at Γ, is weak: its Kane energy 2|p|²/m is 0.14 eV, as a mean over polarisations. The first transition at that point whose mean Kane energy is 1 eV or more lies 0.13 eV higher.", "Some polarisation reaches 1 per μm at 3.38 eV, and at 3.66 eV all of them do, a spread of 0.28 eV. The first polarisation lies along c and the last along b, 90° apart.", "Up to 10 eV, the mean ε₂, smoothed by 0.1 eV, has a peak of 6.7 at 5.9 eV.", "Sunlight (AM1.5G) offers 1.8 mA/cm² above the band gap of 3.01 eV, of which a film 500 nm thick on a mirror, with no reflection at its front, absorbs 0.6 by direct transitions. With only the radiative loss of a perfect absorber with that gap, a film's efficiency would be 1.5%.", "Spin–orbit coupling, which is left out, narrows the least direct gap by 0.16 eV, and may move the onsets by as much.", "The remaining notes are on the crystal's structure and ground state.", "The ground state's band edges weren't searched for again with spin–orbit coupling, so its gap with that may be too wide."]}, "run_times": {"this_property": ["HSE06 single point with band energies (46 atoms, 16 k-points, bands at 4 k-points): 65 s on 32 vCPUs (AMD EPYC).", "r²SCAN+rVV10 single point with independent-particle optics (46 atoms, 24 k-points, 12-point k-mesh for the optics, 354 bands, k·p interpolation between the k-points): 78 s on 16 vCPUs (AMD EPYC).", "r²SCAN+rVV10 single point with independent-particle optics (46 atoms, 24 k-points, 1 k-point for the optics, 77 empty bands): 46 s on 16 vCPUs (AMD EPYC).", "Together these used 68 vCPU-minutes."]}}